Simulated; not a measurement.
{"formula": "Li2HfS3", "space_group": "C2/m", "property": "relaxed structure and formation energy", "method": {"name": "r²SCAN", "program": "dft", "known_error": "On compounds other than oxides and halides in our tests, it missed measured formation enthalpies by 0.06 eV per atom and volumes by 1.6% on average. Its competing phases and elements may have used any of our builds. Put on one zero, their energies agreed within 0.13 meV per atom in nine of ten, but about one magnetic run in fifty ended in another state."}, "notes": ["A learned potential took the relaxation's first steps, and DFT finished it. No distortion of lower symmetry was looked for, except any that an order of spins or orbitals brings, so the crystal may be unstable against one.", "The values with spin–orbit coupling rest on a further run, with no atom moved. All the others leave it out.", "The hull is built from a list of measured and predicted phases of these elements, in the same method. Most of those were relaxed by a learned potential and then loosely by DFT, which in a few left the potential's cell as it was.", "In our tests the cohesive energies of 22 transition metals missed by 0.4 eV per atom on average, and a compound carries its elements' errors in proportion.", "A label such as Li1 counts that element's sites, in the structure's order.", "The formation energy is relative to bcc Li, hcp Hf and orthorhombic S₈.", "Our list of phases has no other structure of this formula, so none was compared.", "The gap in r²SCAN is typically 20 to 30% too narrow, by our tests."], "structure": {"cell": {"a": 6.381, "b": 11.044, "c": 6.425, "beta": 109.45}, "sites": [["Li", "2a", 0, 0, 0], ["Li", "2d", 0, 0.5, 0.5], ["Li", "4g", 0, 0.334, 0], ["Hf", "4h", 0, 0.167, 0.5], ["S", "4i", 0.2329, 0, 0.7422], ["S", "8j", 0.2464, 0.1734, 0.2605]], "relaxed_in": "r²SCAN", "before_relaxation": {"source": "a calculated one, made by putting other elements into a structure from the Materials Project or the Crystallography Open Database and relaxing it with the learned potential PET-OMat", "space_group": "C2/m", "cell": {"a": 6.384, "b": 11.054, "c": 6.476, "beta": 109.27}, "sites": [["Li", "2a", 0, 0, 0], ["Li", "2d", 0, 0.5, 0.5], ["Li", "4g", 0, 0.3326, 0], ["Hf", "4h", 0, 0.167, 0.5], ["S", "4i", 0.2328, 0, 0.7411], ["S", "8j", 0.2465, 0.1733, 0.2604]]}}, "values": {"formation_energy_eV_per_atom": -1.739, "energy_above_hull_meV_per_atom": 0, "cohesive_energy_eV_per_atom": 4.8, "band_gap_eV": 2.07, "gap_is_direct": false, "least_direct_gap_eV": 2.13, "density_g_per_cm3": 4.49, "volume_Å3_per_atom": 17.79, "magnetic_order": "none", "formation_energy_with_spin_orbit_eV_per_atom": -1.737, "band_gap_with_spin_orbit_eV": 2.03, "least_direct_gap_with_spin_orbit_eV": 2.13, "dimensions_of_bonding": 3, "is_polar": false, "nearest_neighbours_Å": {"Hf–S": 2.54, "Li–S": 2.57}, "neighbours": {"Li1": "6 S (2 at 2.57 and 4 at 2.68 Å) [LiS₆ octahedron, angles 87 to 93°]", "Li2": "6 S (4 at 2.65 and 2 at 2.66 Å) [LiS₆ octahedron]", "Li3": "6 S (2 at 2.58, 2 at 2.67 and 2 at 2.69 Å) [LiS₆ octahedron, angles 86 to 93°]", "Hf": "6 S (4 at 2.54 and 2 at 2.55 Å) [HfS₆ octahedron]", "S1": "2 Hf at 2.55 Å and 4 Li (1 at 2.57, 1 at 2.66 and 2 at 2.67 Å)", "S2": "2 Hf at 2.54 Å and 4 Li at 2.58 to 2.69 Å"}, "shortest_distances_of_other_pairs_Å": {"Li–Li": 3.67, "Li–Hf": 3.68, "Hf–Hf": 3.68}, "lowest_mixture_of_other_formulas": [{"formula": "Li4Hf3S8", "space_group": "R-3m", "share_of_atoms": 0.833, "formation_energy_eV_per_atom": -1.719, "structure_is_from": "Alexandria"}, {"formula": "Li2S", "space_group": "Fm-3m", "share_of_atoms": 0.167, "formation_energy_eV_per_atom": -1.511, "structure_is_from": "the Materials Project"}], "energy_above_that_mixture_meV_per_atom": -55}, "notes_on_the_results": {"notes": ["Through their 6 S, Li1 and Li3 each share edges with 8 Li and 4 Hf, and corners with 2 Li (Li–S–Li 176°) and 4 Hf. Through its 6 S, Li2 shares edges with 6 Li and 6 Hf, and corners with 6 Li (Li–S–Li 176°). Through its 6 S, Hf shares edges with 9 Li and 3 Hf, and corners with 6 Li.", "The relaxed crystal is itself among the listed phases, one from Alexandria.", "No moments survive from a start with parallel spins.", "The band gap is indirect, from Γ to the zone-boundary point k = (0, 1, 0). The least direct gap lies at the zone-boundary point k = (0, 1, 0). Here k is in the reciprocal axes of the conventional cell."]}, "run_times": {"relaxation_and_ground_state": ["The learned potential PET-MAD, first guess at the structure, which DFT may not use (12 atoms): 14 s on 4 vCPUs (AMD EPYC).", "r²SCAN single point, 3 runs (12 atoms): from 4 s (3×3×3 k-mesh) to 12 s (36 k-points, spin-polarised) on 4 vCPUs, summing to 25 s.", "r²SCAN relaxation (12 atoms, 36 k-points, 5 steps): 15 s on 4 vCPUs (Intel Xeon Platinum 8488C).", "r²SCAN single point with band energies (12 atoms, 36 k-points, bands at 84 k-points): 7 s on 16 vCPUs (AMD EPYC).", "r²SCAN single point with band energies (12 atoms, 36 k-points, bands at 18 k-points): 9 s on 4 vCPUs (AMD EPYC).", "r²SCAN+SOC single point with band energies (12 atoms, 3×3×3 k-mesh, bands at 10 k-points): 16 s on 4 vCPUs (Intel Xeon Platinum 8375C).", "Together these used 7.1 vCPU-minutes."]}}